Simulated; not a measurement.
{"formula": "La2Mg5Zn12", "space_group": "R-3m", "property": "plasma frequency and Fermi velocity", "method": {"name": "r²SCAN", "program": "The DFT code and BoltzTraP2 26.3.1", "known_error": "In our tests on 28 metals, its plasma frequencies missed the measured ones by 13% in the median and were mostly too high, most of all in the magnets Fe and FeSn, at 1.7 and 2.6 times the measured."}, "notes": ["BoltzTraP2 interpolated the bands from 1243 irreducible k-points. The sums over the Fermi surface are at 300 K, without spin–orbit coupling. The plasma frequency is Drude's, unscreened. All electrons are taken to have one mean free path λ, which isn't calculated. Correlations that make electrons heavier are left out."], "values": {"plasma_frequency_eV": 3.68, "rms_fermi_velocity_1e5_m_per_s": 5.7, "resistivity_times_mean_free_path_1e-16_ohm_m2": 21.9, "lowest_plasma_frequency_eV": 3.56, "highest_plasma_frequency_eV": 3.92, "resistivity_times_mean_free_path_along_best_axis_1e-16_ohm_m2": 20.4, "resistivity_times_mean_free_path_along_worst_axis_1e-16_ohm_m2": 22.7}, "structure": {"cell": {"a": 9.309, "c": 13.789}, "sites": [["La", "6c", 0, 0, 0.3431], ["Mg", "6c", 0, 0, 0.0998], ["Mg", "9d", 0.5, 0, 0.5], ["Zn", "18f", 0.2891, 0, 0], ["Zn", "18h", 0.16, 0.84, 0.4863]], "relaxed_in": "r²SCAN", "starting_structure": "a calculated one from the Alexandria database"}, "ground_state": {"method": "r²SCAN", "program": "dft", "energy_above_hull_meV_per_atom": 32, "magnetic_order": "none"}, "notes_on_the_results": {"notes": ["The plasma frequency is 3.56 eV in the ab plane and 3.92 along c, with a root mean square of 3.68. On their own k-mesh, these sums have 0.29 states per eV and atom at the Fermi level.", "The resistivity times λ is 22.7 × 10⁻¹⁶ Ω m² in the ab plane and 20.4 along c, with a harmonic mean of 21.9."]}, "run_times": {"this_property": ["r²SCAN single point with band energies, 9 runs (19 atoms, 175 k-points): from 11 s (bands at 31 k-points) to 1.9 min (bands at 1,243 k-points) on 16 vCPUs (AMD EPYC), summing to 6.9 min.", "BoltzTraP2, band interpolation and Boltzmann transport, 5 runs (19 atoms, 6 bands): from 3 s (182 irreducible k-points) to 9 s (1,243 irreducible k-points) on 4 vCPUs (Intel Xeon), summing to 25 s.", "Together these used 1.9 vCPU-hours."]}}